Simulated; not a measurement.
{"material": "amorphous SiO₂/largely crystalline HfO₂ with an oxide layer of 75% Ge and 25% Zr", "family": "dipole layers between amorphous silica and largely crystalline hafnia", "design": {"dopant": "Zr", "codopant": "Ge", "share": 75}, "added_cations_1e14_per_cm2": {"Ge": 5.44, "Zr": 1.81}, "method": "Learned potentials made this structure. NEP89 quenched the two films, and PET-MAD relaxed them, and then, with every mass set to 25 u, melted the middle of the stack at 5000 K, held it at 3200 K for 4.5 ps, cooled it to 1400 K in 9 ps and then to 100 K, and relaxed it. r²SCAN at 500 eV (PAW, Γ point, dipole correction) then relaxed it for up to 12 steps, towards 0.12 eV/Å. Atoms tagged 0 stayed where the potentials put them, and those tagged 2 moved as one body. The undoped stacks' and crystalline oxides' values were calculated beforehand in the DFT code, with the same PAW files. A threshold shift is the vacuum step of a blank, which is the same stack with a layer of HfO₂, less this stack's.", "check_against_measurements": "This method missed its check: for six elements, differences between mean shifts were 0.32 V off, where 0.25 was allowed and predicting no change gives 0.44. That supports a large change's direction, and not its size. The other quantities are unchecked. No measured shift was compared for Ge. No measured shift was compared for Zr.", "limits": "There is no silicon channel, gate metal or fixed charge, and the layer was put at the interface by hand. The potentials have no explicit long-range electrostatics. PET-MAD's energies favour large dipoles more than r²SCAN's do, so it probably exaggerates differences between layers. The slab's free faces can set its gap. The melt's height is fixed by an assumed volume for each oxide, which the added thickness mostly repeats.", "note": "This is one small glass. Its step scatters from glass to glass by 0.6 to 1.2 V, depending on the layer, so only the mean of many is a prediction. A state's shares are as the DFT code divides it among the atoms, and another division would give other shares.", "zero_of_the_shifts": "The blank only adds HfO₂ to HfO₂, which should shift nothing, yet its vacuum step lies 0.26 ± 0.05 V from that of the stack with no layer, for an unknown cause. So the zero of these shifts is unsure by about that much, and those from the blank were mostly more negative than the measured ones. This layer's mean shift is negative from the blank and positive from the stack with no layer, so the calculation doesn't show which way it moves a threshold.", "threshold_shift_of_all_cells_V": {"mean": -0.076, "standard_error": 0.07, "cells": 124, "mean_from_the_stack_with_no_layer": 0.179}, "r2SCAN": {"vacuum_step_hafnia_less_silica_eV": -2.116, "slab_gap_eV": 3.773, "highest_filled_state_shares": {"O": 0.95, "Si": 0.02, "Hf": 0.01, "Zr": 0.0, "Ge": 0.01}, "lowest_empty_state_shares": {"O": 0.42, "Si": 0.0, "Hf": 0.53, "Zr": 0.0, "Ge": 0.05}, "threshold_shift_V": 0.113, "largest_force_left_eV_per_angstrom": 0.097, "dopants": {"Ge": {"effective_coordination_number": 4.13, "oxygen_bond_angstrom": 1.759, "share_of_its_oxygens_on_Si": 0.29, "share_of_its_oxygens_on_Hf": 0.62}, "Zr": {"effective_coordination_number": 4.6, "oxygen_bond_angstrom": 2.061, "share_of_its_oxygens_on_Si": 0.4, "share_of_its_oxygens_on_Hf": 0.6}}, "Si_O_Si_bridges": 40, "oxygens_on_one_Si": 16, "O_O_bonds": 0}, "structure_from_the_learned_potentials": {"cell_angstrom": [10.5, 10.5, 30.0], "elements": "O O Si O Si Si Si O O O O Si O O O O O O O Si O Si O Si O Si Si O O Si O Si O O O O O Si O O Si O Si Si O O Si O O O O Si Si O O O Si O Si O O O O O O O O Si O Si Si O Hf O O Hf O Hf O O Hf O Hf O O O O O Hf Hf O O Hf O O O O Hf O O Hf O O O O O O O Hf Hf O O O O Hf O Hf O Hf Hf O O Hf Hf Hf O O Hf O O Hf O Hf O O O O Hf O Hf O O O O O O O O O O Zr O Ge O Ge Ge Ge O O Ge O O O O O O Zr Ge", "tags": "011100011011011010010101011011011011110001000101111110110001100010011101221111111222212112211211212112111122122121222221122211212222211122112121111111111111111111111111", "positions_angstrom": [[1.367, 3.552, 9.286], [1.514, 4.915, 11.325], [6.989, 4.69, 9.726], [2.083, 2.35, 11.609], [2.68, 0.043, 7.491], [1.785, 3.06, 7.79], [7.221, 2.867, 6.175], [6.328, 0.955, 14.05], [8.773, 8.925, 11.07], [1.906, 1.447, 7.723], [6.307, 9.691, 11.485], [6.326, 7.176, 14.253], [5.672, 4.278, 8.878], [7.162, 7.887, 15.466], [5.474, 8.025, 13.172], [3.459, 10.0, 8.837], [10.118, 4.01, 19.519], [0.466, 3.497, 6.864], [2.461, 7.602, 8.816], [10.281, 3.826, 14.066], [6.526, 1.433, 5.773], [1.451, 7.381, 14.992], [8.234, 2.994, 7.527], [7.668, 10.063, 10.767], [9.153, 5.465, 6.797], [6.563, 4.769, 12.655], [10.147, 0.711, 16.305], [6.089, 9.77, 7.007], [10.042, 2.993, 11.217], [4.956, 9.044, 12.039], [8.081, 5.749, 9.115], [10.384, 8.887, 11.061], [5.263, 4.373, 13.505], [5.876, 3.805, 6.388], [0.75, 1.933, 16.327], [0.347, 7.406, 11.49], [6.398, 5.281, 11.121], [1.087, 3.42, 10.863], [10.291, 7.312, 8.11], [7.688, 7.738, 7.585], [4.943, 3.433, 7.698], [0.258, 10.02, 12.149], [8.811, 6.591, 7.918], [9.366, 3.856, 6.644], [3.839, 0.305, 6.343], [3.955, 8.335, 10.967], [5.399, 0.698, 6.74], [1.884, 6.434, 13.735], [8.764, 5.7, 17.401], [8.633, 1.316, 16.509], [1.317, 3.39, 13.808], [10.16, 5.482, 16.606], [8.438, 2.661, 11.328], [5.242, 8.067, 8.797], [7.772, 3.321, 10.033], [9.902, 4.268, 15.569], [3.756, 8.474, 9.369], [8.5, 3.417, 5.255], [6.584, 8.789, 8.175], [4.107, 10.332, 12.521], [2.71, 4.544, 15.663], [1.533, 9.385, 7.194], [3.312, 3.668, 7.488], [7.314, 9.8, 9.224], [8.174, 1.048, 11.234], [0.505, 9.265, 9.587], [5.182, 1.82, 7.93], [0.564, 10.16, 13.723], [9.369, 2.528, 13.827], [2.215, 2.182, 13.227], [1.046, 8.33, 8.373], [1.075, 8.761, 14.274], [8.426, 9.617, 23.211], [4.928, 0.553, 24.738], [9.969, 5.13, 13.129], [4.605, 4.551, 15.428], [5.155, 9.255, 21.021], [1.418, 5.329, 19.556], [10.373, 6.709, 19.28], [1.441, 6.705, 21.202], [1.389, 10.48, 18.856], [10.174, 5.485, 22.929], [1.422, 4.366, 23.215], [3.176, 0.229, 22.926], [3.174, 5.477, 22.92], [1.557, 1.289, 21.132], [10.176, 0.234, 22.918], [3.088, 4.036, 19.025], [2.094, 3.206, 17.058], [6.676, 6.953, 24.311], [1.424, 0.551, 24.739], [4.898, 3.955, 21.039], [3.208, 7.914, 20.64], [1.422, 2.993, 24.689], [4.117, 2.903, 16.786], [1.879, 1.964, 18.826], [4.921, 2.995, 24.693], [8.664, 5.445, 19.444], [3.174, 2.951, 22.733], [3.068, 6.522, 19.177], [5.182, 10.173, 19.031], [8.423, 5.805, 24.745], [4.745, 8.598, 17.463], [8.378, 9.37, 21.052], [6.714, 8.745, 18.865], [1.511, 3.977, 21.118], [10.175, 8.208, 22.732], [6.675, 8.206, 22.728], [4.786, 5.247, 19.352], [10.176, 6.955, 24.317], [4.925, 5.804, 24.734], [7.885, 4.226, 20.906], [10.176, 2.958, 22.731], [8.499, 1.748, 21.228], [3.176, 6.95, 24.308], [3.175, 8.202, 22.724], [10.177, 1.701, 24.313], [6.677, 0.234, 22.921], [6.676, 1.699, 24.316], [3.072, 2.533, 20.558], [8.661, 6.914, 20.953], [8.426, 0.552, 24.739], [1.425, 9.616, 23.21], [3.176, 1.7, 24.317], [6.719, 7.808, 20.639], [6.485, 3.233, 15.921], [8.425, 8.247, 24.684], [10.45, 2.434, 20.729], [4.924, 8.245, 24.682], [8.427, 2.993, 24.686], [4.925, 4.362, 23.214], [6.676, 5.481, 22.923], [8.426, 4.368, 23.216], [5.629, 0.769, 17.384], [6.951, 0.832, 19.533], [6.751, 6.239, 19.143], [1.428, 8.245, 24.683], [4.927, 9.616, 23.21], [4.693, 1.445, 20.189], [6.575, 2.627, 20.649], [1.427, 5.804, 24.74], [0.102, 10.059, 17.337], [6.67, 2.955, 22.735], [6.175, 3.438, 18.775], [5.115, 5.494, 17.366], [4.298, 9.892, 15.075], [4.932, 6.748, 20.803], [7.21, 6.044, 13.475], [1.715, 0.766, 13.784], [2.644, 7.708, 16.023], [6.222, 7.235, 17.151], [3.177, 9.54, 19.509], [10.388, 7.644, 20.879], [0.917, 4.909, 17.542], [8.477, 0.333, 20.145], [5.711, 2.473, 17.363], [4.618, 0.67, 13.961], [0.185, 6.782, 15.803], [5.213, 6.506, 15.242], [0.806, 6.026, 12.429], [9.975, 0.837, 19.432], [0.889, 9.099, 20.558], [9.904, 0.108, 14.762], [7.52, 3.398, 12.545], [3.725, 2.201, 13.884], [2.684, 10.472, 17.249], [7.759, 2.004, 14.879], [3.455, 9.21, 16.405]]}, "structure_after_r2SCAN": {"cell_angstrom": [10.5, 10.5, 30.0], "elements": "O O Si O Si Si Si O O O O Si O O O O O O O Si O Si O Si O Si Si O O Si O Si O O O O O Si O O Si O Si Si O O Si O O O O Si Si O O O Si O Si O O O O O O O O Si O Si Si O Hf O O Hf O Hf O O Hf O Hf O O O O O Hf Hf O O Hf O O O O Hf O O Hf O O O O O O O Hf Hf O O O O Hf O Hf O Hf Hf O O Hf Hf Hf O O Hf O O Hf O Hf O O O O Hf O Hf O O O O O O O O O O Zr O Ge O Ge Ge Ge O O Ge O O O O O O Zr Ge", "tags": "011100011011011010010101011011011011110001000101111110110001100010011101221111111222212112211211212112111122122121222221122211212222211122112121111111111111111111111111", "positions_angstrom": [[1.367, 3.552, 9.286], [1.505, 4.935, 11.339], [6.981, 4.703, 9.741], [2.107, 2.386, 11.63], [2.68, 0.043, 7.491], [1.785, 3.06, 7.79], [7.221, 2.867, 6.175], [6.349, 1.006, 14.128], [8.792, 8.95, 11.071], [1.906, 1.447, 7.723], [6.332, 9.686, 11.518], [6.34, 7.192, 14.3], [5.672, 4.278, 8.878], [7.171, 7.903, 15.523], [5.469, 8.037, 13.225], [3.459, 10.0, 8.837], [10.12, 3.931, 19.617], [0.466, 3.497, 6.864], [2.461, 7.602, 8.816], [10.316, 3.843, 14.095], [6.526, 1.433, 5.773], [1.479, 7.388, 15.041], [8.234, 2.994, 7.527], [7.674, 10.074, 10.766], [9.153, 5.465, 6.797], [6.594, 4.79, 12.688], [10.19, 0.725, 16.348], [6.089, 9.77, 7.007], [10.056, 3.0, 11.222], [4.973, 9.05, 12.063], [8.081, 5.749, 9.115], [10.399, 8.901, 11.074], [5.327, 4.377, 13.582], [5.876, 3.805, 6.388], [0.799, 1.936, 16.36], [0.362, 7.421, 11.513], [6.401, 5.288, 11.149], [1.099, 3.436, 10.868], [10.291, 7.312, 8.11], [7.688, 7.738, 7.585], [4.943, 3.433, 7.698], [0.277, 10.008, 12.188], [8.811, 6.591, 7.918], [9.366, 3.856, 6.644], [3.839, 0.305, 6.343], [3.968, 8.36, 10.975], [5.399, 0.698, 6.74], [1.893, 6.442, 13.774], [8.808, 5.666, 17.483], [8.679, 1.355, 16.545], [1.357, 3.42, 13.847], [10.199, 5.46, 16.672], [8.45, 2.678, 11.332], [5.242, 8.067, 8.797], [7.774, 3.343, 10.048], [9.922, 4.28, 15.599], [3.756, 8.474, 9.369], [8.5, 3.417, 5.255], [6.584, 8.789, 8.175], [4.141, 10.339, 12.568], [2.756, 4.53, 15.755], [1.533, 9.385, 7.194], [3.312, 3.668, 7.488], [7.314, 9.8, 9.224], [8.172, 1.067, 11.228], [0.505, 9.265, 9.587], [5.182, 1.82, 7.93], [0.598, 10.169, 13.758], [9.416, 2.536, 13.857], [2.241, 2.207, 13.247], [1.046, 8.33, 8.373], [1.111, 8.78, 14.341], [8.412, 9.484, 23.314], [4.914, 0.419, 24.841], [9.989, 5.147, 13.164], [4.652, 4.538, 15.51], [5.133, 9.148, 21.119], [1.421, 5.238, 19.649], [10.386, 6.633, 19.374], [1.438, 6.574, 21.32], [1.405, 10.426, 18.95], [10.159, 5.351, 23.032], [1.407, 4.232, 23.318], [3.162, 0.096, 23.029], [3.16, 5.343, 23.023], [1.557, 1.191, 21.203], [10.162, 0.101, 23.021], [3.096, 3.96, 19.103], [2.141, 3.176, 17.132], [6.662, 6.819, 24.414], [1.41, 0.418, 24.842], [4.884, 3.863, 21.135], [3.199, 7.83, 20.734], [1.407, 2.86, 24.792], [4.153, 2.85, 16.852], [1.843, 1.912, 18.922], [4.906, 2.861, 24.796], [8.667, 5.362, 19.525], [3.159, 2.817, 22.836], [3.062, 6.444, 19.275], [5.174, 10.101, 19.116], [8.409, 5.671, 24.848], [4.773, 8.58, 17.503], [8.34, 9.267, 21.167], [6.694, 8.658, 18.969], [1.507, 3.876, 21.215], [10.16, 8.074, 22.835], [6.66, 8.072, 22.831], [4.796, 5.183, 19.433], [10.161, 6.821, 24.42], [4.911, 5.67, 24.837], [7.89, 4.123, 20.998], [10.162, 2.825, 22.834], [8.498, 1.643, 21.348], [3.162, 6.816, 24.411], [3.161, 8.069, 22.827], [10.162, 1.568, 24.416], [6.662, 0.1, 23.024], [6.662, 1.566, 24.419], [3.069, 2.456, 20.647], [8.671, 6.809, 21.051], [8.412, 0.418, 24.842], [1.411, 9.483, 23.313], [3.161, 1.566, 24.42], [6.709, 7.705, 20.739], [6.526, 3.231, 16.032], [8.41, 8.113, 24.787], [10.444, 2.337, 20.814], [4.91, 8.111, 24.785], [8.413, 2.86, 24.79], [4.91, 4.228, 23.317], [6.662, 5.347, 23.026], [8.411, 4.235, 23.319], [5.662, 0.722, 17.496], [6.94, 0.74, 19.66], [6.765, 6.15, 19.256], [1.413, 8.111, 24.786], [4.912, 9.482, 23.313], [4.678, 1.359, 20.28], [6.572, 2.54, 20.749], [1.413, 5.67, 24.843], [0.132, 10.082, 17.395], [6.656, 2.821, 22.838], [6.181, 3.37, 18.873], [5.143, 5.476, 17.445], [4.324, 9.945, 15.149], [4.923, 6.649, 20.902], [7.23, 6.076, 13.504], [1.74, 0.787, 13.794], [2.686, 7.716, 16.056], [6.262, 7.22, 17.211], [3.171, 9.45, 19.594], [10.405, 7.529, 20.993], [0.923, 4.849, 17.624], [8.463, 0.231, 20.27], [5.745, 2.423, 17.438], [4.645, 0.69, 14.0], [0.24, 6.771, 15.891], [5.257, 6.496, 15.312], [0.818, 6.046, 12.458], [9.968, 0.709, 19.558], [0.927, 8.987, 20.71], [9.944, 0.118, 14.807], [7.565, 3.429, 12.568], [3.751, 2.22, 13.902], [2.722, 10.452, 17.355], [7.807, 2.052, 14.922], [3.486, 9.217, 16.454]]}, "run_times": ["melt and quench of 2 cells with the learned potential PET-MAD, 64 runs (168 atoms): 2,061 to 5,232 s each on 4 vCPUs (AMD EPYC, Intel Xeon).", "r²SCAN relaxation, 128 runs (168 atoms): 105 to 713 s each on 16 vCPUs (AMD EPYC, Intel Xeon).", "HSE06 single point, 3 runs (168 atoms): 410 to 518 s each on 16 vCPUs (AMD EPYC)."]}